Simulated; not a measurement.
{"material": "amorphous Si₇₉Al₂₁ oxide", "family": "silicate glasses and oxynitrides", "design": {"base": "Si", "second": "Al", "second_percent": 21, "third": null, "third_percent": 0, "fourth": null, "fourth_percent": 0, "nitrogen": 0}, "nominal_atomic_percent": {"Al": 7.25, "O": 65.46, "Si": 27.29}, "method": "One cell of this glass, which learned potentials quenched from the melt and DFT then relaxed. One cell's values scatter about the glass's. Springs kept the hot anions from pairing. So fast a quench leaves more disorder than a real glass has, and the composition may really crystallise or unmix. VASP then calculated the cells in r²SCAN+rVV10 at one k-point, without spin. A cell counts as relaxed if no force is over 0.15 eV/Å. A learned potential proposes how the ions follow a strain or a field, and directions in which it slides are pinned. That can leave one cell's modulus a fifth too high. The moduli are Voigt's averages, an upper bound. Neighbours are counted within 1.32 times the cation's usual distance to its three nearest anions, and their means are over the cations. The mean bond length averages each kind of bond's median. The formation energy is from the elements' crystals and molecules, whose runs had their own cutoff and k-meshes, with no correction. The electrons' responses are plain r²SCAN's. The spectrum is of independent electrons on a finer mesh, with the empty bands raised by HSE06's shift. Tauc's line is fitted where α is 30,000 to 200,000 per cm, and no gap is given where it ends well below the cells' lowest transitions. The index is at 633 nm, from ε∞ in a finite field, with that spectrum's dispersion.", "check_against_measurements": {"summary": "Against measurements on dense films and bulk glasses of oxides and oxynitrides, this method's mean error, and its root-mean-square error in a change, were: density 1% low and 5% (45 cases); Young's modulus 18% low and 21% (29 cases); index 1% high and 3% (34 cases); dielectric constant κ 3% low and 37% (76 cases); Tauc gap 13% low and 23% (31 cases, and 1 with no value). Over amorphous materials of all sorts, they were 1% high and 2% for 50 bond lengths, and 1% high and 13% for 53 coordination numbers. No formation energy or thermal conductivity was compared.", "properties": {"density": {"bar": "met", "least_change_taken_as_resolved": "12%"}, "Young's modulus": {"bar": "missed, with an error in a change of 21% (23% among films), against a bar of 11% and 64% for predicting no change", "least_change_taken_as_resolved": "26%"}, "refractive index": {"bar": "missed, with an error in a change of 4.1% among films, against a bar of 3.5% and 19% for predicting no change", "least_change_taken_as_resolved": "7%"}, "dielectric constant κ": {"bar": "missed, with an error in a change of 37% (45% among films), against a bar of 15% and 90% for predicting no change", "least_change_taken_as_resolved": "45%"}, "Tauc gap": {"bar": "missed, with an error in a change of 23%, against a bar of 9% and 39% for predicting no change", "least_change_taken_as_resolved": "26%"}, "mean bond length": {"bar": "missed, with an error in a change of 2.7% among films, against a bar of 2% and 22% for predicting no change", "least_change_taken_as_resolved": "4%"}, "mean coordination number": {"bar": "missed, with an error in a change of 13% (15% among films), against a bar of 10% and 69% for predicting no change", "least_change_taken_as_resolved": "17%"}}}, "atoms_in_the_cell": {"Al": 6, "O": 63, "Si": 27}, "density_g_per_cm3": 2.315, "youngs_modulus_gpa": 78.957, "mean_coordination": 4.0, "mean_bond_length_angstrom": 1.643, "formation_energy_ev_per_atom": -3.011, "static_dielectric_constant": 4.141, "refractive_index": 1.487, "tauc_gap_ev": 7.093, "bulk_modulus_gpa": 46.914, "shear_modulus_gpa": 32.373, "electronic_dielectric_constant": 2.188, "hse06_gap_between_levels_at_gamma_ev": 6.678, "failures": [], "structure_from_the_learned_potential": {"cubic_cell_side_angstrom": 11.187, "positions_angstrom": {"Al": [[2.439, 5.953, 9.25], [0.218, 4.504, 1.487], [7.901, 5.82, 7.004], [8.039, 1.028, 4.38], [9.193, 9.511, 2.673], [10.381, 2.573, 2.98]], "O": [[9.856, 1.946, 9.974], [8.333, 8.831, 1.333], [7.299, 4.22, 6.974], [10.538, 10.675, 10.561], [1.258, 5.572, 8.031], [3.734, 5.432, 1.793], [11.019, 10.069, 5.854], [6.216, 9.424, 9.614], [1.615, 6.821, 10.445], [3.706, 0.593, 1.932], [5.313, 3.762, 8.703], [4.258, 2.585, 3.652], [8.169, 11.147, 9.51], [2.613, 0.869, 5.009], [0.142, 5.456, 5.618], [8.078, 11.091, 2.927], [8.657, 8.809, 8.502], [7.651, 6.8, 5.61], [0.798, 7.797, 6.775], [6.466, 10.746, 0.687], [3.979, 9.884, 4.572], [1.596, 10.881, 0.589], [8.291, 1.485, 0.816], [9.239, 0.707, 5.531], [5.845, 8.193, 0.744], [8.624, 5.395, 3.695], [7.832, 6.403, 0.596], [6.948, 10.382, 7.264], [3.85, 7.446, 3.578], [10.908, 5.988, 0.898], [6.166, 1.535, 2.307], [9.163, 8.204, 3.867], [6.504, 1.745, 7.599], [9.838, 6.452, 7.449], [10.186, 7.197, 9.912], [7.207, 4.165, 1.817], [10.548, 10.424, 2.069], [1.904, 5.708, 3.657], [4.558, 0.164, 6.718], [1.739, 3.827, 1.131], [4.28, 2.963, 1.055], [6.939, 7.216, 2.966], [0.363, 1.553, 3.665], [4.077, 10.03, 11.147], [7.741, 6.403, 8.658], [1.635, 8.694, 4.437], [10.258, 3.072, 1.226], [3.35, 4.563, 10.411], [8.342, 3.934, 10.758], [4.906, 3.264, 6.194], [0.442, 1.47, 6.288], [11.095, 4.21, 3.256], [2.872, 9.336, 2.198], [1.701, 3.387, 4.998], [5.874, 5.069, 10.836], [6.525, 0.821, 5.132], [4.143, 6.182, 8.839], [10.26, 0.199, 8.009], [0.279, 8.551, 0.592], [4.32, 5.078, 4.394], [8.682, 2.646, 3.553], [6.548, 3.772, 4.297], [2.335, 9.956, 6.623]], "Si": [[0.137, 10.147, 0.689], [1.302, 1.799, 4.964], [1.125, 9.118, 5.923], [4.979, 3.64, 4.643], [0.944, 4.701, 4.454], [0.167, 7.134, 11.05], [7.236, 7.677, 1.421], [6.06, 3.279, 7.358], [3.254, 4.195, 0.846], [3.392, 10.843, 5.754], [7.252, 0.559, 1.622], [9.147, 2.618, 0.054], [3.081, 8.85, 3.703], [7.762, 4.083, 3.327], [0.265, 6.294, 7.006], [3.065, 10.523, 1.138], [9.733, 0.379, 9.505], [8.128, 6.971, 4.086], [4.586, 1.892, 2.233], [6.15, 0.471, 6.653], [4.817, 4.956, 9.63], [10.497, 0.313, 6.423], [7.307, 4.911, 0.368], [5.635, 9.576, 11.114], [7.478, 9.915, 8.715], [9.086, 7.274, 8.771], [3.481, 5.919, 3.322]]}}, "structure_relaxed_by_dft": {"cubic_cell_side_angstrom": 11.141, "positions_angstrom": {"Al": [[2.433, 5.919, 9.216], [0.216, 4.474, 1.482], [7.898, 5.782, 6.99], [7.983, 1.038, 4.35], [9.158, 9.495, 2.682], [10.342, 2.53, 2.954]], "O": [[9.821, 1.94, 9.897], [8.303, 8.822, 1.336], [7.32, 4.173, 6.945], [10.465, 10.614, 10.518], [1.246, 5.538, 8.0], [3.745, 5.402, 1.785], [10.964, 10.042, 5.779], [6.174, 9.365, 9.555], [1.614, 6.788, 10.415], [3.689, 0.591, 1.929], [5.33, 3.755, 8.685], [4.228, 2.593, 3.631], [8.114, 11.104, 9.453], [2.618, 0.875, 5.005], [0.118, 5.436, 5.585], [8.038, 11.048, 2.914], [8.615, 8.756, 8.467], [7.621, 6.763, 5.605], [0.742, 7.772, 6.764], [6.42, 10.704, 0.668], [3.968, 9.843, 4.563], [1.577, 10.859, 0.566], [8.256, 1.47, 0.785], [9.175, 0.728, 5.512], [5.818, 8.15, 0.741], [8.612, 5.374, 3.689], [7.837, 6.394, 0.586], [6.927, 10.314, 7.201], [3.856, 7.423, 3.55], [10.851, 5.961, 0.914], [6.15, 1.54, 2.298], [9.135, 8.18, 3.861], [6.497, 1.718, 7.591], [9.77, 6.386, 7.434], [10.149, 7.167, 9.881], [7.184, 4.16, 1.806], [10.503, 10.42, 2.075], [1.894, 5.689, 3.622], [4.534, 0.157, 6.729], [1.737, 3.807, 1.121], [4.277, 2.942, 1.02], [6.913, 7.18, 2.958], [0.384, 1.531, 3.644], [4.041, 9.98, 11.088], [7.687, 6.353, 8.649], [1.632, 8.63, 4.427], [10.218, 3.045, 1.208], [3.341, 4.558, 10.353], [8.311, 3.927, 10.692], [4.895, 3.244, 6.19], [0.431, 1.482, 6.268], [11.045, 4.167, 3.242], [2.831, 9.308, 2.189], [1.71, 3.385, 4.984], [5.846, 5.079, 10.808], [6.468, 0.834, 5.103], [4.128, 6.176, 8.778], [10.222, 0.158, 7.965], [0.277, 8.52, 0.622], [4.301, 5.073, 4.407], [8.648, 2.628, 3.527], [6.526, 3.756, 4.281], [2.308, 9.91, 6.604]], "Si": [[0.125, 10.118, 0.691], [1.309, 1.798, 4.949], [1.101, 9.076, 5.897], [4.958, 3.63, 4.638], [0.936, 4.686, 4.427], [0.169, 7.106, 11.026], [7.218, 7.654, 1.419], [6.066, 3.256, 7.339], [3.251, 4.176, 0.83], [3.379, 10.795, 5.75], [7.218, 0.553, 1.601], [9.112, 2.605, 0.03], [3.071, 8.815, 3.686], [7.74, 4.069, 3.315], [0.245, 6.256, 6.982], [3.038, 10.489, 1.125], [9.682, 0.368, 9.451], [8.103, 6.943, 4.082], [4.568, 1.891, 2.22], [6.124, 0.462, 6.627], [4.815, 4.963, 9.581], [10.442, 0.319, 6.382], [7.288, 4.909, 0.361], [5.597, 9.527, 11.056], [7.436, 9.861, 8.662], [9.033, 7.226, 8.761], [3.479, 5.898, 3.307]]}}, "run_times": ["melt and quench on the learned potential PET-MAD-S 1.6, 6 runs (96 to 104 atoms): 3,146 to 3,720 s each on 4 vCPUs (Intel Xeon).", "r²SCAN+rVV10 relaxation in VASP, 6 runs (96 to 104 atoms): 225 to 421 s each on 16 vCPUs (AMD EPYC, Intel Xeon).", "r²SCAN response to a field in VASP, 4 runs (96 to 101 atoms): 660 to 1,147 s each on 16 vCPUs (AMD EPYC, Intel Xeon).", "r²SCAN response to a field in VASP (again, by damped steps, as the Born charges had missed their sum rule), 2 runs (96 to 101 atoms): 1,655 to 1,888 s each on 16 vCPUs (AMD EPYC, Intel Xeon).", "r²SCAN+rVV10 force constants in VASP, 4 runs (96 to 101 atoms): 421 to 666 s each on 16 vCPUs (AMD EPYC, Intel Xeon).", "r²SCAN+rVV10 elastic constants in VASP, 6 runs (96 to 104 atoms): 516 to 1,031 s each on 16 vCPUs (AMD EPYC, Intel Xeon).", "HSE06 levels in VASP, 4 runs (96 to 101 atoms): 112 to 126 s each on 16 vCPUs (AMD EPYC, Intel Xeon).", "r²SCAN optical spectrum in VASP, 4 runs (96 to 101 atoms): 396 to 727 s each on 16 vCPUs (AMD EPYC)."]}